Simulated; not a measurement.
{"series": "Permittivity and gap: anatase TiO₂ with 1 Ba for Ti in 8 formula units, made neutral, in the lowest arrangement found, stress-free", "what_changes": "what makes it neutral", "about": "These values are gathered from the members' own records, and the series may have further members that aren't given here. A pair of members is compared in the methods that have both. The methods disagree on it if two put it in opposite orders, each by more than any stated margin, and it's otherwise too close to tell if one is within that margin. Signs are counted likewise. A percentage is null where the mean size is within the margin. Agreement between methods doesn't show that they're right.", "quantities": [{"quantity": "1000 over the mean static permittivity", "methods_and_checks": ["DFT in VASP at 0 K, in small ordered cells, from structures that the learned potential PET-MAD proposed. Each functional has its own relaxations. A ferroelectric cell's permittivity is that of one frozen domain. So a dopant or strain that makes it more polar can lower it here, and yet raise it at room temperature, by bringing the Curie point nearer. No such permittivity has a check against measurements. Of the checks against measurements that bear on such cells, r²SCAN+rVV10 passed 1 and missed 3, as the members' records say. It missed the check of changes with doping and alloying. A doped cell is one arrangement in one shape of cell, either of which can decide the sign of a change."], "members": [{"member": "1 O vacancy", "note": "Its own record lists a doubt.", "PBEsol": 7.9, "LDA": 26.6}, {"member": "2 F for O", "PBEsol": 23.4, "LDA": 28.5}, {"member": "2 Ta for Ti", "note": "By formal charges, its ions' shifts give a polarisation in µC/cm² of 5.8 in r²SCAN+rVV10, 5.6 in PBEsol and 6.1 in the LDA.", "PBEsol": 29.8, "LDA": 32.4}, {"member": "2 interstitial H", "note": "By formal charges, its ions' shifts give a polarisation in µC/cm² of 13.5 in r²SCAN+rVV10, 9.8 in PBEsol and 3.6 in the LDA. The anatase cell ends in a different form in each functional, so their values are for different structures, in which some distances differ by about 2.0 Å or more, even at one volume. Its own record lists a doubt.", "PBEsol": 25.1, "LDA": 33.0}], "agreement": {"margin": 0.4, "all methods": {"on_each_member's_sign": {"agree": 4, "disagree": 0}, "on_each_pair's_order": {"agree": 5, "disagree": 1}}}}, {"quantity": "the permittivity between fields of ±1 MV/cm along the most polarisable axis", "methods_and_checks": ["DFT in VASP at 0 K, in small ordered cells, from structures that the learned potential PET-MAD proposed. Each functional has its own relaxations. Of the checks against measurements that bear on such cells, r²SCAN+rVV10 passed none and missed 1, as the members' records say. A doped cell is one arrangement in one shape of cell, either of which can decide the sign of a change."], "members": [{"member": "1 O vacancy", "note": "Its own record lists a doubt.", "PBEsol": 81.5, "LDA": 54.7}, {"member": "2 F for O", "PBEsol": 49.8, "LDA": 40.4}, {"member": "2 Ta for Ti", "PBEsol": 39.3, "LDA": 35.8}, {"member": "2 interstitial H", "note": "The anatase cell ends in a different form in each functional, so their values are for different structures, in which some distances differ by about 2.0 Å or more, even at one volume. Its own record lists a doubt.", "PBEsol": 50.0, "LDA": 33.0}], "agreement": {"margin": 1.6, "all methods": {"on_each_member's_sign": {"agree": 4, "disagree": 0}, "on_each_pair's_order": {"agree": 4, "disagree": 1, "too_close_to_tell": 1}}}}, {"quantity": "the gap, in eV", "methods_and_checks": ["DFT in VASP at 0 K, in small ordered cells, from structures that the learned potential PET-MAD proposed. Each functional has its own relaxations, but for the hybrids and any G₀W₀, which are on the r²SCAN+rVV10 structures. Of the checks against measurements that bear on such cells, HSE06 passed 1 and missed none, as the members' records say. A doped cell is one arrangement in one shape of cell, either of which can decide the sign of a change."], "members": [{"member": "1 O vacancy", "note": "Its own record lists a doubt.", "PBEsol": 2.09, "LDA": 2.09, "HSE06": 3.62, "dielectric-dependent hybrid": 3.72}, {"member": "2 F for O", "PBEsol": 1.99, "LDA": 1.96, "HSE06": 3.55, "dielectric-dependent hybrid": 3.64}, {"member": "2 Ta for Ti", "PBEsol": 1.91, "LDA": 1.83, "HSE06": 3.43, "dielectric-dependent hybrid": 3.6}, {"member": "2 interstitial H", "note": "The anatase cell ends in a different form in each functional, so their values are for different structures, in which some distances differ by about 2.0 Å or more, even at one volume. Its own record lists a doubt.", "PBEsol": 1.81, "LDA": 2.09, "HSE06": 3.4, "dielectric-dependent hybrid": 3.41}], "agreement": {"margin": 0.02, "all methods": {"on_each_member's_sign": {"agree": 4, "disagree": 0}, "on_each_pair's_order": {"agree": 3, "disagree": 2, "too_close_to_tell": 1}}}}]}